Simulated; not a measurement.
{"formula": "Rb2CaThO4", "space_group": "P2/m", "property": "Bader charges", "method": {"name": "r²SCAN, with Bader's analysis of the density", "program": "our DFT code", "known_error": "In our tests on over 100 crystals, our DFT code's and VASP's mean charges of an element differed by 0.01 e in the median, and by about 0.3 e at most, in perchlorates, where our DFT code's match a calculation with all the electrons."}, "notes": ["A Bader charge is not an oxidation state: in a salt it's usually smaller, and in an alloy it also counts how the atoms share the space.", "Our own script averages the atoms' charges, and gives any maximum of the density on a bond between two like atoms of a non-metal or metalloid to those atoms.", "The values leave out spin–orbit coupling.", "The remaining notes are on the crystal's structure and ground state.", "The gap in r²SCAN is typically 20 to 30% too narrow, by our tests.", "With spin–orbit coupling a gap in r²SCAN is usually too narrow, so it needn't be nearer the real one than the gap without."], "structure": {"cell": {"a": 6.174, "b": 3.662, "c": 6.846, "beta": 107.6}, "sites": [["Rb", "1a", 0, 0, 0], ["Rb", "1e", 0.5, 0.5, 0], ["Ca", "1f", 0, 0.5, 0.5], ["Th", "1g", 0.5, 0, 0.5], ["O", "2m", 0.2422, 0, 0.6782], ["O", "2n", 0.2836, 0.5, 0.3184]], "relaxed_in": "r²SCAN", "starting_structure": "a calculated one from the Alexandria database"}, "values": {"mean_charges_e": {"Rb": 0.81, "Ca": 1.56, "Th": 2.61, "O": -1.45}, "mean_basin_volumes_Å3": {"Rb": 24.3, "Ca": 12.5, "Th": 18.6, "O": 17.0}}, "ground_state": {"method": "r²SCAN", "program": "our DFT code", "energy_above_hull_meV_per_atom": 22, "magnetic_order": "none"}, "run_times": {"this_property": ["Our DFT code, r²SCAN single point with Bader charges (8 atoms, 240 k-points): 7 s on 4 vCPUs (AMD EPYC)."]}}